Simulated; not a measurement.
{"formula": "Co2Te3O7(SeO3)", "space_group": "Pnma", "property": "band gap", "method": {"name": "HSE06, without phonons or spin–orbit coupling, but for the values that name the coupling", "program": "dft", "known_error": "In our tests on 44 magnetic insulators of 3d metals, HSE06 missed the measured gap, mostly an edge of absorption, by 0.7 eV on average, and was usually too wide."}, "notes": ["Excitations within a partly filled d shell can absorb light far below this gap.", "That is with the moments along c, and is only an estimate, since a magnet's band edges may be other states in the two methods.", "The remaining notes are on the crystal's structure and ground state.", "r²SCAN+U can choose the wrong magnetic order, or give one to a crystal that really has none."], "caution": "The crystal's structure or ground state is in some doubt; see the notes after the results.", "values": {"band_gap_eV": 3.79, "gap_type": "direct", "valence_top_at": "Γ", "conduction_bottom_at": "Γ", "least_direct_gap_eV": 3.79, "band_gap_with_spin_orbit_eV": 3.69, "sizes_of_the_largest_moments_within_atomic_spheres_μB": {"Co": 2.61}}, "structure": {"cell": {"a": 9.046, "b": 12.184, "c": 8.405}, "sites": [["Co", "8d", 0.0159, 0.1226, 0.0201], ["Te", "4c", 0.0984, 0.25, 0.6931], ["Te", "8d", 0.1536, 0.5146, 0.342], ["Se", "4c", 0.3224, 0.25, 0.1914], ["O", "4c", 0.1338, 0.25, 0.1659], ["O", "4c", 0.4726, 0.25, 0.6277], ["O", "8d", 0.0211, 0.6319, 0.4074], ["O", "8d", 0.1165, 0.5117, 0.1218], ["O", "8d", 0.1558, 0.6394, 0.8173], ["O", "8d", 0.1821, 0.1078, 0.8423]], "relaxed_in": "r²SCAN+U (U = 2.3 eV on Co)", "starting_structure": "a calculated one from the Open Quantum Materials Database"}, "ground_state": {"method": "r²SCAN+U", "program": "dft", "energy_above_hull_meV_per_atom": 0, "band_gap_eV": 3.07, "band_gap_with_spin_orbit_eV": 2.97, "magnetic_order": "antiferromagnetic"}, "notes_on_the_results": {"notes": ["The gap with spin–orbit coupling is HSE06's, less the 0.10 eV that the coupling takes from the gap in r²SCAN+U on this structure.", "The remaining notes are on the crystal's structure and ground state.", "The ground state's band edges weren't searched for again with spin–orbit coupling, so its gap with that may be too wide."]}, "run_times": {"this_property": ["HSE06 single point with band energies (64 atoms, 4 k-points, bands at 4 k-points, spin-polarised): 2.6 min on 32 vCPUs (Intel Xeon)."]}}